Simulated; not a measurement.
{"formula": "Sr5FeMo4O15", "space_group": "P1", "property": "band gap", "method": {"name": "HSE06, without phonons or spin–orbit coupling", "program": "dft", "known_error": "In our tests on 44 magnetic insulators of 3d metals, HSE06 missed the measured gap, mostly an edge of absorption, by 0.7 eV on average, and was usually too wide."}, "notes": ["Those differ slightly, which adds to the error of any difference between the runs, and can by itself fail a check.", "An atomic sphere holds only a third to three quarters of a 4d or 5d ion's spin.", "The remaining notes are on the crystal's structure and ground state.", "The gap in r²SCAN+U may be too narrow, but a U on Mo or W can also open a gap in a crystal that is really a metal.", "r²SCAN+U can choose the wrong magnetic order, or give one to a crystal that really has none.", "With a U, an order of the d orbitals can distort a crystal far more than it really does."], "caution": "Some of these results are doubtful; see the notes after them.", "structure": {"cell": {"a": 5.603, "b": 6.922, "c": 8.972, "alpha": 74.31, "beta": 71.9, "gamma": 89.58}, "sites": [["Sr", "1a", 0, 0, 0], ["Sr", "1a", 0.19, 0.7935, 0.6219], ["Sr", "1a", 0.4032, 0.6024, 0.2022], ["Sr", "1a", 0.6022, 0.3908, 0.8129], ["Sr", "1a", 0.7939, 0.1873, 0.4192], ["Fe", "1a", 0.5899, 0.8951, 0.8144], ["Mo", "1a", 0.0015, 0.4961, 0.0117], ["Mo", "1a", 0.2027, 0.2918, 0.6107], ["Mo", "1a", 0.396, 0.0948, 0.2111], ["Mo", "1a", 0.7965, 0.6952, 0.4115], ["O", "1a", 0.036, 0.5153, 0.4967], ["O", "1a", 0.0566, 0.9212, 0.2913], ["O", "1a", 0.0997, 0.3932, 0.8131], ["O", "1a", 0.2396, 0.3201, 0.0999], ["O", "1a", 0.2868, 0.7053, 0.9079], ["O", "1a", 0.2962, 0.1875, 0.4095], ["O", "1a", 0.3874, 0.0833, 0.7116], ["O", "1a", 0.5078, 0.9941, 0.0142], ["O", "1a", 0.5267, 0.4704, 0.5243], ["O", "1a", 0.5359, 0.8559, 0.3347], ["O", "1a", 0.7091, 0.7894, 0.6007], ["O", "1a", 0.7291, 0.2757, 0.1258], ["O", "1a", 0.7835, 0.6814, 0.9151], ["O", "1a", 0.8887, 0.6008, 0.2192], ["O", "1a", 0.8913, 0.1029, 0.7037]], "relaxed_in": "r²SCAN+U (U = 2.5 eV on Fe and 2.7 eV on Mo)", "starting_structure": "a calculated one from the Materials Project"}, "values": {"band_gap_eV": 1.14, "gap_type": null, "least_direct_gap_eV": null, "sizes_of_the_largest_moments_within_atomic_spheres_μB": {"Fe": 3.94, "Mo": 0.95, "O": 0.13}}, "ground_state": {"method": "r²SCAN+U", "program": "dft", "energy_above_hull_meV_per_atom": 14, "band_gap_eV": 0.93, "magnetic_order": "antiferromagnetic"}, "notes_on_the_results": {"notes": ["Whether the gap is direct is left open, since the calculated cell, of 50 atoms, is nearly 10 copies of a smaller one, whose bands it folds together.", "HSE06 can hold up moments and open a false gap in a compound of a 4d or 5d metal that is really a metal, as many ruthenates and molybdates are.", "The remaining notes are on the crystal's structure and ground state.", "The crystal's relaxation began in space group C2/m with 25 atoms in the primitive cell, and didn't keep that symmetry."]}, "run_times": {"this_property": ["HSE06 single point with band energies (50 atoms, 18 k-points, bands at 10 k-points, spin-polarised): 5.6 min on 32 vCPUs (AMD EPYC).", "PBEsol+U single point, 2 runs (50 atoms, 8 k-points, spin-polarised): 21 to 25 s each on 16 vCPUs (AMD EPYC).", "PBEsol+U search for the lowest filling of the orbitals (50 atoms, 8 k-points, spin-polarised, light settings): 3.1 min on 16 vCPUs (AMD EPYC).", "HSE06 single point with band energies (50 atoms, 18 k-points, bands at 10 k-points, spin-polarised): 34 min on 32 vCPUs (AMD EPYC).", "Together these used 22 vCPU-hours."]}}